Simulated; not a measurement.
{"formula": "Ba3Sc4O9", "space_group": "R-3m", "property": "point defect", "of": {"defect": "N on O's site", "site": ["O", "18h", 0.1614, 0.8386, 0.7769]}, "method": {"name": "r²SCAN supercell at one k-point, searched from several starting structures in PBEsol, relaxed in VASP, given its energies by single points in our DFT code, corrected for its size, and set against HSE06's band edges", "program": "VASP 6.6.1 for the supercells' structures, with our DFT code for their energies, our DFT code for the band edges and the permittivity, our DFT code for the search for higher spins, and pydefect 0.10.1 for the correction", "known_error": "Twenty-four acceptors' levels were 0.26 eV from measured ones on average, and mostly too deep; formation energies were 0.5 eV off for Schottky and Frenkel pairs, nearly all in halides, and a like calculation of neutral oxygen vacancies was 0.8 eV off. All those tests but the oxygen vacancies' had VASP's energies for the supercells, and not our DFT code's. For those energies the cells weren't relaxed again in our DFT code, which would usually change the energies only slightly. A capture's relaxation and emission peak are more sensitive to that."}, "notes": ["The remaining notes are on the crystal's structure and ground state.", "The gap in r²SCAN is typically 20 to 30% too narrow, by our tests."], "structure": {"cell": {"a": 5.789, "c": 23.816}, "sites": [["Ba", "3a", 0, 0, 0], ["Ba", "6c", 0, 0, 0.4211], ["Sc", "6c", 0, 0, 0.1577], ["Sc", "6c", 0, 0, 0.2821], ["O", "9e", 0.5, 0, 0], ["O", "18h", 0.1614, 0.8386, 0.7769]], "relaxed_in": "r²SCAN", "starting_structure": "a calculated one, made by putting other elements into a structure from the Materials Project or the Crystallography Open Database and relaxing it with the learned potential PET-OMat"}, "values": {"host_band_gap_eV": 4.95, "stable_charges": null, "transition_levels": [{"charges": "+3/+2", "above_valence_band_eV": null, "below_conduction_band_eV": null}, {"charges": "+2/+1", "above_valence_band_eV": null, "below_conduction_band_eV": null}, {"charges": "+1/-1", "above_valence_band_eV": null, "below_conduction_band_eV": null}], "formation_energy_with_fermi_level_at_valence_band_top_eV": {"+3": null, "+2": null, "+1": null, "0": 2.17, "-1": 4.11}, "formation_energy_with_fermi_level_in_mid_gap_eV": 1.63, "growth_for_these_energies": {"favours_the_defect": "most", "chemical_potentials_from_elements_at_0_K_eV": {"N": -1.03, "O": -4.37}, "in_equilibrium_with": ["N₂ gas at 1000 K and 1 bar", "solid Ba₃Sc₂O₆ from OQMD", "solid ScN from the Materials Project"]}, "unpaired_electrons": {"+3": null, "+2": null, "+1": null, "-1": 0}, "capture_of_a_carrier": {"charge_before": 0, "captures": "electron", "zero_phonon_line_eV": 3.01, "relaxation_energy_eV": null, "mean_phonon_energy_meV": null, "huang_rhys_factor": null, "classical_barrier_to_nonradiative_capture_eV": null, "emission_peak_if_radiative_eV": null, "emission_width_at_300_K_eV": null}}, "ground_state": {"method": "r²SCAN", "program": "our DFT code", "energy_above_hull_meV_per_atom": 0, "magnetic_order": "none"}, "notes_on_the_results": {"notes": ["Charges from +3 to −1 were calculated, in a supercell of 64 atoms whose images lie 10.4 Å apart. There, at one mean-value k-point, away from Γ, VASP relaxed 16 defect structures with PBEsol, and then, with r²SCAN, the best at each charge that the defect held. A relaxation stops, often at its first step in the second functional, once it is predicted to gain under 4 meV more in the first or 8 meV in the second, and that gain is counted. One that runs out of steps may have up to 50 meV left. The size correction (after Kumagai and Oba) uses a static permittivity of 24 to 31 by axis. Of two sites it is on the one that is lowest at a charge of −1, by 0.23 eV in PBEsol. Its other charges were started only there, and on another site its levels may differ.", "Aligned by the mean electrostatic potential, HSE06's valence-band top lies 0.68 eV below r²SCAN's, and its conduction-band bottom 0.35 eV above r²SCAN's, whose gap is 3.92 eV with the supercell's settings. Unless it is said below, a deep level stays put while those edges move, so its depth changes by that edge's shift.", "The formation energies and levels are from single points in our DFT code with r²SCAN, at the same k-point, on the structures that VASP relaxed: the perfect cell's and the defect's at charges of +3, +2, +1, 0 and −1. The elements' energies are our DFT code's too, as the chemical potentials are. The structures, the spins, the orbitals that decide which states count and the relaxation that follows a capture are VASP's. So are r²SCAN's own gap and band edges above, and the energy by which the perfect crystal traps a carrier, which therefore compares only roughly with the energies here.", "A charge between +1 and −1 may be stable too.", "At a charge of −1, it has 3 Sc at 2.03 to 2.17 Å and 2 Ba at 2.93 Å, where O had 3 Sc at 2.06 to 2.25 Å and 2 Ba at 2.94 Å. At a charge of +1, it has 1 O at 1.54 Å, 2 Sc at 2.11 to 2.18 Å and 2 Ba at 2.91 to 3.05 Å, where O had 3 Sc at 2.06 to 2.25 Å and 2 Ba at 2.94 Å (of which 1 Sc is now 2.35 Å away), and lies 0.3 Å off the site, and one O atom has moved 1.5 Å towards the defect's site. At a charge of +2, with one unpaired electron and 63% of the atoms' spin on one N, it has 1 O at 1.40 Å, 2 Sc at 2.17 to 2.24 Å and 1 Ba at 2.97 Å, where O had 3 Sc at 2.06 to 2.25 Å and 2 Ba at 2.94 Å (of which 1 Ba is now 3.22 Å away and 1 Sc is now 2.51 Å away), and lies 0.5 Å off the site, and one O atom has moved 1.2 Å towards the defect's site. At a charge of +3, with two unpaired electrons and 72% of the atoms' spin on one N and one O, it has 1 O at 1.33 Å, 1 Sc at 2.41 Å and 2 Ba at 3.05 to 3.13 Å, where O had 3 Sc at 2.06 to 2.25 Å and 2 Ba at 2.94 Å (of which 2 Sc are now 2.28 to 2.48 Å away), and lies 0.3 Å off the site, and one O atom has moved 1.1 Å towards the defect's site.", "Where a closed shell's last filled and first empty orbitals lay close in energy and were at least partly localised, our DFT code relaxed it in r²SCAN both without spin and as a triplet. For the charge of +3, where they lay 0.16 eV apart, the triplet was then relaxed in VASP too, and there it lies 0.40 eV lower than the closed shell, and so takes its place. No state with opposed spins and no net moment was sought.", "At a charge of 0 the defect can capture an electron from the conduction-band bottom, which frees 3.01 eV. The energy that the atoms then give to phonons is too sensitive to the small forces that were left on the initial structure, so it isn't given, and nor is what follows from it. Any error in HSE06's gap passes into these energies. This capture is at the level (0/−1), 1.94 eV above the valence-band top and 3.01 eV below the conduction-band bottom. That isn't among the levels above, since the state at a charge of 0 didn't come out stable. In that state, with one unpaired electron and 71% of the atoms' spin on one N, it has 3 Sc at 2.13 to 2.36 Å and 3 Ba at 2.91 to 3.04 Å, where O had 3 Sc at 2.06 to 2.25 Å and 3 Ba at 2.94 to 3.14 Å.", "This method gives each carrier all of its band edge's move from r²SCAN to HSE06, or none of it, though a carrier may really take a part. Carriers that several atoms near the defect share are given none, which may leave the calculated state too low at a charge of +3. So the energy at a charge of +3 turns on that, and isn't settled. That leaves the list of stable charges and the level (+3/+2) unsettled.", "N₂ and O₂ are taken as no richer than at 1000 K and 1 bar, and all else is at 0 K. With the Fermi level near enough to the valence-band top, or less than 0.84 eV below the conduction-band bottom, its energy is below zero, so it would form until it had pushed the Fermi level back.", "By this method, the last hole at a charge of +3 is bound hardly more deeply, if at all, than one that traps itself in the perfect crystal, which gains 0.41 eV with its self-interaction avoided. So it may belong or pass to the host, and that charge may not be stable. Each charge's spin was chosen in PBEsol, unless a triplet was run as above, and at a k-point that splits degenerate levels, so a higher one may be the true one. Only the nearest neighbours are listed, so longer bonds may be left out. HSE06 often makes so wide a gap too narrow, by a few tenths of an eV or, in the widest, by over 2 eV, so levels may lie further from one edge or both than is given, and one just inside the true gap may be missed. The edges' error also passes into the formation energies of charged states, and of those with a shallow or localised carrier.", "With two or more holes, this defect may have a lower structure than the search found, since the atoms around it can then bond or move in more ways than were tried. So the values that this is likeliest to change aren't given, and the others are for the structures that were found."]}, "run_times": {"this_property": ["Our DFT code, r²SCAN single point, 7 runs: from 5 s (16 atoms, 49 k-points) to 3.6 min (64 atoms, 1 k-point, spin-polarised, charged cell) on 4 vCPUs, summing to 8.1 min.", "Our DFT code, HSE06 single point with band energies (16 atoms, 25 k-points, bands at 4 k-points): 52 s on 16 vCPUs (AMD EPYC).", "Our DFT code, r²SCAN single point with band energies (16 atoms, 108 k-points, bands at 4 k-points): 9 s on 4 vCPUs (AMD EPYC).", "Our DFT code, r²SCAN DFPT Γ-point phonons, permittivity and Born charges with their ground state (16 atoms, 49 k-points, further k-points of its own for the field's response): 27 s on 16 vCPUs (AMD EPYC).", "pydefect, finite-size charge corrections, 21 runs: 2 to 3 s each on 4 vCPUs, summing to 51 s.", "Our DFT code, r²SCAN relaxation of a supercell's atoms, to compare its spins, 2 runs (64 atoms, 1 k-point): 2.5 min (3 steps) and 6.3 min (spin-polarised, 5 steps) on 4 vCPUs (Intel Xeon).", "Its runs, timed or not, include those on the perfect crystal, and any on an element, but not those behind its hull of competing phases."]}}